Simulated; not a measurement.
{"formula": "K2ScPuO6", "space_group": "Fm-3m", "property": "magnetic ground state among collinear orders", "method": {"name": "r²SCAN+U (U = 1 eV on Pu)", "program": "dft", "known_error": "Our tests don't give its error for the magnetic order of a compound of Np or Pu, and it can choose the wrong order, or give one to a crystal that really has none."}, "notes": ["The moments are spins alone, and a site's is that within a sphere whose radius is about 0.4 of its atom's shortest bond.", "The values with spin–orbit coupling rest on a further run, with no atom moved and the spins started along c. All the others leave it out. A small change in an actinide's spin doesn't show that the coupling matters little.", "The moments on plutonium are the spins alone, without the orbital moment, which opposes the spin and is usually as large or larger. The real moments on plutonium, and their order, may be quite different, or they may vanish.", "With spin–orbit coupling a gap in r²SCAN+U is usually too narrow, so it needn't be nearer the real one than the gap without."], "caution": "Some of these results are doubtful; see the notes after them.", "structure": {"cell": {"a": 8.23}, "sites": [["K", "8c", 0.25, 0.25, 0.25], ["Sc", "4a", 0, 0, 0], ["Pu", "4b", 0.5, 0.5, 0.5], ["O", "24e", 0.2566, 0, 0]], "relaxed_in": "r²SCAN+U (U = 1 eV on Pu)", "starting_structure": "a calculated one from the Alexandria database"}, "values": {"magnetic_order": "antiferromagnetic", "kind_of_order_is_decided_in_this_method": true, "net_moment_μB_per_formula_unit": 0.0, "site_moments_μB": {"Pu": [1.24, -1.24], "O": [0.07, -0.07]}, "with_spin_orbit": {"sizes_of_spin_moments_μB": {"Pu": 1.13}}, "without_it_on_the_same_k_points": {"sizes_of_spin_moments_μB": {"Pu": 1.24}}, "list_of_orders": [{"order": "the ground state's order (spins opposed in half of the Pu–Pu pairs at 5.82 Å)", "energy_meV_per_magnetic_atom": -3.6}, {"order": "parallel spins", "energy_meV_per_magnetic_atom": 0}, {"order": "spins opposed in 2/3 of the Pu–Pu pairs at 5.82 Å", "energy_meV_per_magnetic_atom": 0.4}, {"order": "no moments", "energy_meV_per_magnetic_atom": 960}]}, "ground_state": {"method": "r²SCAN+U", "program": "dft", "energy_above_hull_meV_per_atom": 18}, "notes_on_the_results": {"notes": ["By their coarse meshes of k-points, the list's energies can be several meV off.", "Spins are opposed in half of the Pu–Pu pairs at 5.82 Å and in all at 8.23 Å. The spins form alternating (111) layers, 4.8 Å apart.", "This is the lowest state found from four collinear starts. The list's distances and energies, per Pu, are from rougher runs with fewer k-points, on the structure relaxed from parallel spins. With the full k-points, and relaxed only where that promised a gain, this state lies 3.5 meV per Pu below parallel spins. Relaxing this order promised next to no gain, so its structure is the one to which the parallel start relaxed. In the list, the state at +960 is a metal.", "The electrons with a U may settle in several states, and this is the lowest that a search found in this cell."]}}